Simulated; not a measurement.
{"formula": "Ba3Sr5MnTi7O24", "space_group": "Cm", "property": "relaxed structure and formation energy", "method": {"name": "r²SCAN+U (U = 1.7 eV on Mn and 1.4 eV on Ti)", "program": "dft", "known_error": "On oxides and halides with a U in our tests, it missed measured formation enthalpies by 0.03 eV per atom and volumes by 1% on average. Its competing phases and elements may have used any of our builds. Put on one zero, their energies agreed within 0.13 meV per atom in nine of ten, but about one magnetic run in fifty ended in another state."}, "notes": ["A learned potential took the relaxation's first steps, and DFT finished it. No distortion of lower symmetry was looked for, except any that an order of spins or orbitals brings, so the crystal may be unstable against one.", "The hull is built from a list of measured and predicted phases of these elements, in the same method. Most of those were relaxed by a learned potential and then loosely by DFT, which in a few left the potential's cell as it was.", "The energies of the metals with a U, and of O₂, F₂ and Cl₂, each have a shift that is fitted to measured formation enthalpies.", "A label such as Ba1 counts that element's sites, in the structure's order.", "The formation energy is relative to bcc Ba, fcc Sr (ferromagnetic in r²SCAN, unlike the real metal; the moments lower that metal by about 8 meV per Sr atom), Mn's fitted energy, Ti's fitted energy and O₂'s fitted energy.", "Our list of phases has no other structure of this formula, so none was compared.", "The relaxed crystal is itself among the listed phases, one from the Materials Project.", "In our tests on oxides, the gap in r²SCAN with a U missed measured ones by 0.5 eV on average, and was about as often too wide as too narrow.", "r²SCAN+U can choose the wrong magnetic order, or give one to a crystal that really has none."], "structure": {"cell": {"a": 11.121, "b": 11.115, "c": 7.882, "beta": 89.94}, "sites": [["Ba", "2a", 0, 0, 0], ["Ba", "4b", 0.2473, 0.2482, -0.0009], ["Sr", "2a", -0.002, 0, 0.494], ["Sr", "2a", 0.4966, 0, 0.4961], ["Sr", "2a", 0.4945, 0, -0.0036], ["Sr", "4b", 0.2463, 0.2493, 0.4949], ["Mn", "2a", 0.2479, 0, 0.25], ["Ti", "2a", 0.2472, 0, 0.7369], ["Ti", "2a", 0.7447, 0, 0.2476], ["Ti", "2a", 0.7446, 0, 0.7409], ["Ti", "4b", 0.4951, 0.2476, 0.2487], ["Ti", "4b", 0.4957, 0.2492, 0.7409], ["O", "2a", 0.2513, 0, 0.4978], ["O", "2a", 0.253, 0, 0.0093], ["O", "2a", 0.7459, 0, 1.0043], ["O", "2a", 0.7492, 0, 0.5019], ["O", "4b", 0.1232, 0.3761, 0.2581], ["O", "4b", 0.1234, 0.3764, 0.7464], ["O", "4b", 0.1257, 0.125, 0.7431], ["O", "4b", 0.1275, 0.1226, 0.2593], ["O", "4b", 0.3745, 0.3738, 0.2587], ["O", "4b", 0.3748, 0.3739, 0.7448], ["O", "4b", 0.3744, 0.122, 0.2568], ["O", "4b", 0.376, 0.123, 0.7463], ["O", "4b", 0.4991, 0.2461, 1.0038], ["O", "4b", 0.4997, 0.2484, 0.5011]], "relaxed_in": "r²SCAN+U (U = 1.7 eV on Mn and 1.4 eV on Ti)", "before_relaxation": {"source": "a calculated one from the Materials Project", "space_group": "Cm", "cell": {"a": 11.242, "b": 11.24, "c": 7.946, "beta": 90.01}, "sites": [["Ba", "2a", 0, 0, 0], ["Ba", "4b", 0.2485, 0.2484, 0], ["Sr", "2a", 0.0003, 0, 0.4969], ["Sr", "2a", 0.4965, 0, 0.4967], ["Sr", "2a", 0.4967, 0, 0.0002], ["Sr", "4b", 0.2484, 0.248, 0.4969], ["Mn", "2a", 0.2492, 0, 0.251], ["Ti", "2a", 0.2497, 0, 0.7418], ["Ti", "2a", 0.7471, 0, 0.2527], ["Ti", "2a", 0.7471, 0, 0.7444], ["Ti", "4b", 0.4979, 0.2481, 0.2525], ["Ti", "4b", 0.4984, 0.2486, 0.7444], ["O", "2a", 0.2494, 0, 0.4957], ["O", "2a", 0.2527, 0, 0.0019], ["O", "2a", 0.7446, 0, 0.9991], ["O", "2a", 0.7473, 0, 0.498], ["O", "4b", 0.1213, 0.3764, 0.2542], ["O", "4b", 0.1215, 0.3765, 0.7428], ["O", "4b", 0.1243, 0.1252, 0.7402], ["O", "4b", 0.1256, 0.1237, 0.2574], ["O", "4b", 0.3734, 0.3741, 0.2569], ["O", "4b", 0.3732, 0.3742, 0.7402], ["O", "4b", 0.3738, 0.1215, 0.2542], ["O", "4b", 0.3749, 0.123, 0.7429], ["O", "4b", 0.4984, 0.2462, 0.9994], ["O", "4b", 0.4985, 0.2489, 0.4979]]}}, "values": {"formation_energy_eV_per_atom": -3.321, "energy_above_hull_meV_per_atom": 14, "band_gap_eV": 2.07, "density_g_per_cm3": 5.54, "volume_Å3_per_atom": 12.18, "magnetic_order": "antiferromagnetic", "kind_of_order_is_decided_in_this_method": true, "net_moment_μB_per_formula_unit": 0.0, "dimensions_of_bonding": 3, "is_polar": true, "nearest_neighbours_Å": {"Ti–O": 1.88, "Mn–O": 1.9, "Sr–O": 2.68, "Ba–O": 2.76}, "neighbours": {"Ba1 and Ba2": "12 O at 2.76 to 2.85 Å [BaO₁₂ cuboctahedron]", "Sr1, Sr2 and Sr4": "12 O at 2.68 to 2.83 Å [SrO₁₂ cuboctahedron]", "Sr3": "12 O at 2.69 to 2.87 Å [SrO₁₂ cuboctahedron]", "Mn": "6 O (1 at 1.90, 2 at 1.91 and 3 at 1.95 Å) [MnO₆ octahedron]", "Ti1, Ti2, Ti3, Ti4 and Ti5": "6 O at 1.88 to 2.15 Å [TiO₆ octahedron, uneven bonds, angles 86 to 94°]", "O1": "1 Ti at 1.88 Å, 1 Mn at 1.95 Å (Ti–O–Mn 178°) and 4 Sr (1 at 2.73, 2 at 2.77 and 1 at 2.82 Å)", "O2": "1 Mn at 1.90 Å, 1 Ti at 2.15 Å (Mn–O–Ti 177°), 1 Sr at 2.69 Å and 3 Ba (2 at 2.76 and 1 at 2.81 Å)", "O3 and O13": "2 Ti at 1.92 to 2.08 Å (177 to 179° apart), 1 Sr at 2.74 to 2.80 Å and 3 Ba at 2.76 to 2.83 Å", "O4 and O14": "2 Ti at 1.88 to 2.00 Å (177° apart) and 4 Sr at 2.74 to 2.82 Å", "O5, O6 and O12": "2 Ti at 1.92 to 1.99 Å (175 to 177° apart), 3 Sr at 2.71 to 2.87 Å and 1 Ba at 2.81 to 2.84 Å", "O7, O9 and O10": "2 Ti at 1.93 to 2.02 Å (175 to 177° apart), 2 Sr at 2.70 to 2.80 Å and 2 Ba at 2.79 to 2.85 Å", "O8": "1 Mn at 1.91 Å, 1 Ti at 2.06 Å (Mn–O–Ti 175°), 2 Sr at 2.68 and 2.71 Å and 2 Ba at 2.81 and 2.84 Å", "O11": "1 Ti at 1.94 Å, 1 Mn at 1.95 Å (Ti–O–Mn 176°), 3 Sr (1 at 2.69, 1 at 2.75 and 1 at 2.80 Å) and 1 Ba at 2.85 Å"}, "shortest_distances_of_other_pairs_Å": {"Sr–Ti": 3.36, "Sr–Mn": 3.38, "Ba–Ti": 3.39, "Ba–Mn": 3.39, "Mn–Ti": 3.84, "Ti–Ti": 3.88, "Ba–Sr": 3.89, "Ba–Ba": 3.9, "Sr–Sr": 3.91}, "lowest_mixture_of_other_formulas": [{"formula": "SrTiO3", "space_group": "I4/mcm", "share_of_atoms": 0.625, "formation_energy_eV_per_atom": -3.459, "structure_is_from": "the Materials Project"}, {"formula": "Ba2MnTiO6", "space_group": "R3m", "share_of_atoms": 0.25, "formation_energy_eV_per_atom": -2.986, "structure_is_from": "our own calculations"}, {"formula": "BaTiO3", "space_group": "R3m", "share_of_atoms": 0.125, "formation_energy_eV_per_atom": -3.412, "structure_is_from": "the Materials Project"}], "energy_above_that_mixture_meV_per_atom": 14}, "notes_on_the_results": {"notes": ["Through its 12 O, Ba1 shares faces with 4 Ba, 2 Sr, 1 Mn and 7 Ti, and corners with 12 Sr. Through its 12 O, Ba2 shares faces with 2 Ba, 4 Sr, 1 Mn and 7 Ti, and corners with 4 Ba and 8 Sr. Through its 12 O, each Sr shares faces with 0 to 4 Ba, 2 to 6 Sr, 1 Mn and 7 Ti, and corners with 4 to 8 Ba and 4 to 8 Sr. Through its 6 O, Mn shares faces with 3 Ba and 5 Sr, and corners with 6 Ti. Through their 6 O, Ti1 and Ti4 each share faces with 3 Ba and 5 Sr, and corners with 2 Mn and 4 Ti (Ti–O–Ti 175 to 177°). Through their 6 O, Ti2, Ti3 and Ti5 each share faces with 3 Ba and 5 Sr, and corners with 6 Ti (Ti–O–Ti 175 to 179°).", "Occupations of the d shells' natural orbitals, out of 1 for each spin, with U = 1.7 eV on Mn and 1.4 eV on Ti: Mn, majority 0.99 × 3, 0.48 × 2 and minority 0.31 × 2, 0.15, 0.14 × 2; Ti1, 0.29, 0.28, 0.19 × 2, 0.18 in both spins; Ti2, 0.29 × 2, 0.18 × 3 in both spins; Ti3, 0.29 × 2, 0.18 × 3 in both spins. Other sites are left out.", "Whether the band gap is direct is left open, since the calculated cell, of 80 atoms, is nearly 8 copies of a smaller one, whose bands it folds together."]}, "run_times": {"relaxation_and_ground_state": ["The learned potential PET-OMat, first guess at the structure, which DFT may not use (40 atoms): 19 s on 4 vCPUs (AMD EPYC).", "r²SCAN+U single point, 10 runs (spin-polarised): from 19 s (40 atoms, 16 k-points, light settings) to 2.7 min (80 atoms, 48 k-points) on 16 vCPUs (AMD EPYC), summing to 9.4 min.", "r²SCAN+U single point (40 atoms, 16 k-points, light settings): 32 s on 4 vCPUs (AMD EPYC).", "r²SCAN+U relaxation (40 atoms, 16 k-points, spin-polarised, 7 steps): 46 s on 16 vCPUs (AMD EPYC).", "r²SCAN+U single point with band energies, 2 runs (80 atoms, 48 k-points, spin-polarised): 3.8 min (bands at 23 k-points) and 4.6 min (bands at 47 k-points) on 16 vCPUs (AMD EPYC).", "Together these used 5.0 vCPU-hours."]}}